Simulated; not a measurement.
{"formula": "CeScSi", "space_group": "I4/mmm", "property": "relaxed structure and formation energy", "method": {"name": "r²SCAN", "program": "dft", "known_error": "On alloys and other crystals with few anions or none in our tests, it missed measured formation enthalpies by 0.05 eV per atom and volumes by 1.5% on average."}, "notes": ["A learned potential took the relaxation's first steps, and DFT finished it. No distortion of lower symmetry was looked for, except any that an order of spins or orbitals brings, so the crystal may be unstable against one.", "The hull is built from a list of measured and predicted phases of these elements, in the same method. Most of those were relaxed by a learned potential and then loosely by DFT, which in a few left the potential's cell as it was.", "In our tests the cohesive energies of 22 transition metals missed by 0.4 eV per atom on average, and a compound carries its elements' errors in proportion.", "The states at the Fermi level are averaged over about 0.1 eV.", "Our list of phases has no other structure of this formula, so none was compared.", "r²SCAN leaves the 4f electron of trivalent Ce at the Fermi level, which can make an insulator a metal. A partly filled 4f shell has several states in r²SCAN, and a calculation can end in one that is up to 0.1 eV per atom above the lowest.", "r²SCAN can give a metal moments that are too large, or that the real one lacks, and can choose the wrong order.", "The moment on Ce is the spin alone, without the orbital moment, which opposes the spin and is usually larger."], "values": {"formation_energy_eV_per_atom": -0.653, "energy_above_hull_meV_per_atom": 4, "cohesive_energy_eV_per_atom": 4.88, "band_gap_eV": 0.0, "states_at_fermi_level_per_eV_per_atom": 1.01, "unenhanced_sommerfeld_coefficient_mJ_per_K2_per_mol_of_atoms": 2.39, "density_g_per_cm3": 4.77, "volume_Å3_per_atom": 24.74, "magnetic_order": "ferromagnetic", "kind_of_order_is_decided_in_this_method": true, "net_moment_μB_per_formula_unit": 2.05, "dimensions_of_bonding": 3, "is_polar": false, "nearest_neighbours_Å": {"Sc–Si": 2.89, "Ce–Si": 3.18}, "neighbours": {"Ce": "5 Si (4 at 3.18 and 1 at 3.24 Å), 4 Sc at 3.57 Å and 4 Ce at 3.83 Å", "Sc": "4 Si at 2.89 Å, 4 Sc at 3.05 Å and 4 Ce at 3.57 Å", "Si": "4 Sc at 2.89 Å and 5 Ce (4 at 3.18 and 1 at 3.24 Å)"}, "shortest_distances_of_other_pairs_Å": {"Si–Si": 3.85}, "lowest_mixture_of_other_formulas": [{"formula": "Sc5Si3", "space_group": "P6_3/mcm", "share_of_atoms": 0.533, "formation_energy_eV_per_atom": -0.81, "structure_is_from": "the Materials Project"}, {"formula": "Ce5Si3", "space_group": "I4/mcm", "share_of_atoms": 0.356, "formation_energy_eV_per_atom": -0.633, "structure_is_from": "the Materials Project"}, {"formula": "Ce", "share_of_atoms": 0.111}], "energy_above_that_mixture_meV_per_atom": 4}, "measured": ["Measured at an unlisted temperature: a = 4.295 Å and c = 15.780 Å (Zeitschrift für Kristallographie 171, 23, 1985; COD 9008356). The relaxed volume is 2.0% larger. In the measured cell, the relaxed fractional coordinates put every atom within 0.06 Å of its measured place.", "The measured magnetic order is antiferromagnetic, on a polycrystal, at low temperature (Singh et al., Journal of Physics: Condensed Matter, 2001).", "The measured Néel temperature is about 26 K, on a polycrystal (Singh et al., Journal of Physics: Condensed Matter, 2001).", "A real order can be non-collinear, or repeat over a longer distance than any of the few arrangements that are calculated.", "Measured: volume 24.26 Å³/atom (diffraction)."], "structure": {"cell": {"a": 4.307, "c": 16.01}, "sites": [["Ce", "4e", 0, 0, 0.1777], ["Sc", "4c", 0, 0.5, 0], ["Si", "4e", 0, 0, 0.3798]], "relaxed_in": "r²SCAN", "before_relaxation": {"source": "a measured one from the Crystallography Open Database", "space_group": "I4/mmm", "cell": {"a": 4.295, "c": 15.78}, "sites": [["Ce", "4e", 0, 0, 0.174], ["Sc", "4c", 0, 0.5, 0], ["Si", "4e", 0, 0, 0.376]]}}, "notes_on_the_results": {"notes": ["The formation energy is relative to fcc Ce, hcp Sc (ferromagnetic in r²SCAN, unlike the real metal; the moments lower it by about 40 meV per atom) and diamond Si.", "The relaxed crystal is itself among the listed phases, one from the Materials Project, and the Materials Project or the COD lists a sample in its space group."]}, "run_times": {"relaxation_and_ground_state": ["r²SCAN single point, 12 runs: from 14 s (6 atoms, 400 k-points, light settings) to 3.0 min (6 atoms, 400 k-points, spin-polarised, light settings) on 4 vCPUs (AMD EPYC), summing to 13 min.", "r²SCAN single point, 7 runs (12 atoms, spin-polarised): from 56 s to 3.1 min (both of those: 288 k-points) on 16 vCPUs, summing to 13 min.", "r²SCAN relaxation, 4 runs (spin-polarised): from 44 s (6 atoms, 288 k-points, 6 steps) to 3.5 min (12 atoms, 144 k-points, 5 steps) on 16 vCPUs (AMD EPYC), summing to 6.1 min.", "r²SCAN single point with band energies (6 atoms, 576 k-points, bands at 157 k-points, spin-polarised): 24 s on 16 vCPUs (AMD EPYC).", "Together these used 6.2 vCPU-hours."]}}